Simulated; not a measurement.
{"film": "amorphous In–Ga–Zn oxide (In:Ga:Zn = 1:1:4)", "defect": "one H in an oxygen vacancy", "method": "Plane-wave PAW DFT in our DFT code, at the one k-point (¼, ¼, ¼) and at the film's own fixed lattice. r²SCAN found the structures, with the middle of a smooth cutoff at 330 eV in the searches and then at 540 eV. HSE06, DD-PBE0 and HISS are single points at those structures, at 510 eV. DD-PBE0 has 1/ε∞ = 0.272 of exact exchange, by the film's calculated ε∞, and HISS is a double range-separated hybrid. An even number of electrons was relaxed without spin, and then tested for a lower magnetic state in r²SCAN, but in the hybrids only at saddles with a narrow gap. \"HSE06, relaxed\" is no single point, but has each structure converged again in HSE06. At each charge DFT relaxed starting structures about the site, and for a full shell that stayed there a learned potential proposed more. The lowest form at the site was taken, which needn't be the lowest in the cell. Where hops were searched, it then settled, step by step, into any lower minimum that it reaches with its electrons kept, either over less than 0.2 eV or, if that minimum is no hop away, by a way no higher than its lowest hop. Values are for the settled form unless they say otherwise. Only forms with the H on metal were searched, and a hydroxyl beside trapped electrons may lie lower. Further electrons count as the defect's if a metal within 4.2 Å of the H has a good share of them, so their trap may be a new bond beside it. Some starts at −1 moved metals or an O by 1 to 3 Å to make room for one, and how fast such a form arises is unknown. The learned potential followed up only the first round of those starts, and only where that gave a new or lower form. A formation energy has the Fermi level at the conduction edge, counts O from ½O₂ and H from ½H₂ at rest, and has Kumagai and Oba's correction for a charge's images. A level (q/q′) is the Fermi level at which those charges tie. Levels are counted from the same method's conduction edge in the perfect cell, with its atoms at rest, so a negative one is in the gap and a positive one in the band. A hop moves an O or H by over 1.5 Å to another site, or changes what an H is bonded to. It keeps any trapped electrons at every minimum and saddle on its way, and in r²SCAN has a barrier back of at least 0.15 eV. Its barrier is r²SCAN's highest saddle over the start, with no zero-point energy or correction for images. Where it has several, those within 0.1 eV of that one were tested too, and some lower ones, as where its prefactor is large. Its rate adds the waiting time over any of them that lengthens the wait by a quarter or more in some method. An untested one may still be the slowest. A rate is along that one way, and counts no time in any minimum but the start. A hop's end may fall further. A single hop may be undone, so these aren't the activation energies of diffusion. Rates are from harmonic transition-state theory with quantum modes and no thermal expansion, times Skodje and Truhlar's tunnelling factor for a parabolic barrier. A prefactor is one saddle's rate divided by exp(−barrier/kT), so it includes the zero-point energy, which the barrier leaves out. Every method's rate has r²SCAN's prefactor, in which any other mode within 15 cm⁻¹ of zero counts as 15. A site that has no such form, as one that traps nothing, has no value. A hop is a site's lowest of its sort in r²SCAN, even where the defect would sooner ionise. A site has no value where none of that sort was converged, and may have none where its search suggests a lower one, so those that have one needn't be typical. Nor has it one in a method in which the hop is shallow, with a filled level at its start or a counted saddle over the conduction edge or within 0.3 eV of it. Two sites of a cell that give the same values, as where they lead to one form, count once. Each quantity is over the sites that have it in all the methods shown, and a method that lacks over a fifth of its sites isn't shown. Sites are grouped by the metals about the vacant site, the hydroxyl's O or the hydride, and for a level about the O that was taken out.", "film's_making": "The film is modelled by 6 cubic, periodic and stoichiometric cells of 156 atoms, with no surface and no hydrogen of their own. A learned potential cooled each from a melt, at 10 K/ps from 1,900 to 700 K, at no pressure. 2 more of this film's cells were dropped for beginning to crystallise. r²SCAN relaxed the cells to zero pressure, though a cube keeps a shear stress of about 1 GPa, and aged them: it put a vacancy (neutral, and +2) or a proton at each O, or a hydride beside each metal atom, relaxed, undid that and relaxed again, and kept any form that was over 0.04 eV lower with no O–O or metal–metal bond. A wider search can still find lower ones. A sputtered or ALD film isn't made so, and its structure may differ.", "known_errors": {"levels": "At 34 sites r²SCAN's search was repeated with twice the effort and another seed. Of their 60 forms, 49 kept their energy within 0.05 eV. Seven came out lower, by up to 0.4 eV (about 30% of r²SCAN's gap), and four higher, by up to 0.75. Forms in five compositions were relaxed again in cells eight times as large, in r²SCAN at the lower cutoff and with no new search. Some bare vacancies then gave their electrons to the band, and fell by 0.4 to 1.5 eV (30% of r²SCAN's gap or more), so the small cell can hold forms that a film wouldn't. They were all three neutral ones whose filled level lay within 0.3 eV of the conduction edge, three of 13 from there to 0.7, and seven of nine at +1 within 0.6, but none of 13 deeper forms. With electrons kept at the defect, 39 levels moved by 0.05 eV (root mean square; 4% of that gap), and 81 formation energies by 0.06, but 20 others, in which more than five atoms move over 0.5 Å, by 0.18 (15%). At the same structures, 16 r²SCAN levels differed in VASP by 0.04 eV, and 40 formation energies by 0.07 (root mean squares; 3 and 5% of the gap). From each method's conduction edge, 29 levels lay on average 0.57 eV higher in r²SCAN than in the RPA with G₀W₀'s edge, and 0.40 higher in HSE06 (19 and 14% of G₀W₀'s gap). DD-PBE0's and HISS's differed from the RPA's by 2 and 5% of it (root mean squares), though their gaps are 17% wider. Those tests were made before starts that rearrange the film were added at −1. With about twice the starts, that form's energy then stayed within 0.05 eV at 11 of 16 sites, fell at two, by up to 0.7 eV (about half of r²SCAN's gap), and rose at three, by up to 0.5. In cells eight times as large, 20 forms with two electrons trapped beside one H were relaxed again too. Five of the nine whose filled level lay over r²SCAN's conduction edge or within 0.3 eV of it gave them to the band, but none of 11 deeper ones. With their electrons kept, their levels moved by 0.05 eV (root mean square; 3% of r²SCAN's gap). ", "hops": "At 34 sites r²SCAN's search was repeated with twice the effort and another seed. Of their 50 lowest barriers, 37 stayed within 0.05 eV. The rest moved by a median of 24%, and three several-fold, mostly as the defect began in another form. At the full cutoff and with opposite finite differences, 12 hops' r²SCAN prefactors moved by 0.08 of a decade (root mean square; 20%), but the harmonic approximation itself wasn't tested. Converged again in cells eight times as large, in r²SCAN at the lower cutoff, 61 barriers moved by 0.10 eV (root mean square; 12% of their mean), and most where the defect rearranges the film widely. Nine more had saddles whose filled level lay over r²SCAN's conduction edge or within 0.3 eV of it, and at least four of those ionised. Even with their electrons kept at the defect, the nine fell by 25% on average (17% in HSE06 at those structures), and two by over 75%. At the same structures, 31 r²SCAN barriers differed in VASP by 0.05 eV (root mean square; 6%). Against the RPA at the same structures, 36 barriers of defects with H were on average 12% lower in r²SCAN, and 7 to 8% in HSE06 and DD-PBE0, while HISS's scattered by 12%. For 24 of bare vacancies, the root mean square difference was 5% in HSE06 and DD-PBE0, 10% in r²SCAN and 14% in HISS."}, "lab_check": {"levels": "We found no measured thermodynamic level or formation energy of this defect in an amorphous film, so those and their trends with composition are unchecked. In crystalline ZnO, r²SCAN makes H on an O site a shallow donor, as is observed. Five of hydrogen's harmonic wavenumbers in crystalline ZnO and In₂O₃ were 5.3% from measured ones in r²SCAN (root mean square, with the stretches' anharmonicity taken out), which just misses our bar of 5%. This defect's two were 8% low and 5% high. HSE06's gap of amorphous InGaZnO₄ is 21% under measured ones, and DD-PBE0's and HISS's are 8 to 9% over.", "hops": "We found no measured barrier or rate that is known to be this defect's, so these values are unchecked. Models of films' anneals and transistors' drift that were built on like calculations have missed their tests against measurements."}, "density_g/cm³": 5.7, "sites": "18 in 6 cells, each chosen at random, apart from its cell's others", "of_which_are_in_a_lower_form_of_their_cell,_to_which_the_defect_led,_and_needn't_be_typical": 1, "the level (+1/−1) from the conduction edge, in eV": {"sites": 18, "note": "At 1 of the film's sites the form at charge −1 lies over 1 eV above another trap that its search found, and such sites raise the mean. At 10 of those 18 sites it rests on a form that is shallow in r²SCAN, with a filled level over the conduction edge or within 0.3 eV of it, and half or more of such forms ionised in a larger cell."}, "the level (+1/−1) from the conduction edge once each charge has made the most downhill of its lowest few hops, if any, in eV": {"sites": 18, "note": "At 1 of the film's sites the form at charge −1 lies over 1 eV above another trap that its search found, and such sites raise the mean. At 10 of those 18 sites it rests on a form that is shallow in r²SCAN, with a filled level over the conduction edge or within 0.3 eV of it, and half or more of such forms ionised in a larger cell."}, "the formation energy at charge +1, in eV": {"sites": 18}, "the formation energy at charge −1, in eV": {"sites": 18, "note": "At 1 of the film's sites the form at charge −1 lies over 1 eV above another trap that its search found, and such sites raise the mean. At 10 of those 18 sites it rests on a form that is shallow in r²SCAN, with a filled level over the conduction edge or within 0.3 eV of it, and half or more of such forms ionised in a larger cell."}, "the trapped electrons' Kohn–Sham level, where it's the highest filled one, at charge −1, from the conduction edge, in eV": {"sites": 18, "note": "It leaves out any site whose level is buried in the valence band in one of these methods, and so may be too shallow. At 10 of those 18 sites it rests on a form that is shallow in r²SCAN, with a filled level over the conduction edge or within 0.3 eV of it, and half or more of such forms ionised in a larger cell."}, "the energy of filling the same site's vacancy from H₂, from charge 0 to +1, for each H and with electrons at the conduction edge, in eV": {"sites": 14}, "the energy of filling the same site's vacancy from H₂, from charge +2 to +1, for each H and with electrons at the conduction edge, in eV": {"sites": 14}, "the barrier of the lowest hop found at charge +1 (from H on metal to a hydroxyl), in eV": {"sites": 18}, "log10 of the rate per second of the lowest hop found at charge +1 (from H on metal to a hydroxyl), at 100 °C": {"sites": 18}, "log10 of the rate per second of the lowest hop found at charge +1 (from H on metal to a hydroxyl), at 250 °C": {"sites": 18}, "log10 of the rate per second of the lowest hop found at charge +1 (from H on metal to a hydroxyl), at 400 °C": {"sites": 18}, "the barrier of the lowest hop found at charge +1 (H moves among the metals), in eV": {"sites": 15}, "log10 of the rate per second of the lowest hop found at charge +1 (H moves among the metals), at 100 °C": {"sites": 15}, "log10 of the rate per second of the lowest hop found at charge +1 (H moves among the metals), at 250 °C": {"sites": 15}, "log10 of the rate per second of the lowest hop found at charge +1 (H moves among the metals), at 400 °C": {"sites": 15}}